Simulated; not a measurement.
{"formula": "Fe2Pt2O7", "space_group": "Fd-3m", "property": "band gap and magnetic moments under pressure", "method": {"name": "r²SCAN+U (U = 2.5 eV on Fe), from cells of slightly less and more volume with the shape and atoms relaxed, at 0 K", "program": "dft", "known_error": "In our tests of r²SCAN on nine mostly stiff crystals without moments, the gap's dE/d ln V was on average 1.0 eV from the measured one and its dE/dP 7 meV per GPa, though a soft crystal's error per GPa can be many times that, and those tests say nothing of a magnet's slopes."}, "notes": ["The slopes leave out spin–orbit coupling, which can change them.", "The remaining notes are on the crystal's structure and ground state.", "In our tests on oxides, the gap in r²SCAN with a U missed measured ones by 0.5 eV on average, and was about as often too wide as too narrow.", "r²SCAN+U can choose the wrong magnetic order, or give one to a crystal that really has none."], "values": {"gap_slope_with_pressure_meV_per_GPa": 13.4, "gap_slope_with_log_volume_eV": -3.05, "least_direct_gap_slope_with_log_volume_eV": -3.05, "log_moment_slope_with_log_volume": 0.05, "hydrostatic_bulk_modulus_GPa": 228}, "structure": {"origin_choice": 2, "cell": {"a": 9.713}, "sites": [["Fe", "16c", 0, 0, 0], ["Pt", "16d", 0.5, 0.5, 0.5], ["O", "8a", 0.125, 0.125, 0.125], ["O", "48f", 0.3978, 0.125, 0.125]], "relaxed_in": "r²SCAN+U (U = 2.5 eV on Fe)", "starting_structure": "a calculated one from the Alexandria database"}, "ground_state": {"method": "r²SCAN+U", "program": "dft", "energy_above_hull_meV_per_atom": 54, "band_gap_eV": 1.51, "band_gap_with_spin_orbit_eV": 1.43, "magnetic_order": "antiferromagnetic"}, "notes_on_the_results": {"notes": ["With 2% less and more volume (steps of 0.02 in ln V), and the shape and atoms relaxed, in the same magnetic order, the pressure changes by +4.77 and −4.35 GPa, which is a bulk modulus of 228 GPa.", "The r²SCAN+U gap changes by +60 meV when squeezed and by −62 meV when stretched, so dE/d ln V is −3.05 eV and dE/dP is 13.4 meV per GPa.", "The gap stays direct, so the least direct gap has nearly the same slope.", "The integral of the spin density's size, which is 0.85 μB per atom, changes by −0.11% when squeezed and by +0.10% when stretched, so d ln m/d ln V is 0.05."]}, "run_times": {"this_property": ["r²SCAN+U relaxation in a fixed cell, 5 runs (22 atoms, 200 k-points, spin-polarised): from 28 s (1 step) to 2.4 min (3 steps) on 16 vCPUs (Intel Xeon), summing to 4.8 min.", "r²SCAN+U single point with band energies, 3 runs (22 atoms, 200 k-points, bands at 51 k-points, spin-polarised): 23 to 49 s each on 16 vCPUs (Intel Xeon), summing to 97 s.", "Together these used 1.7 vCPU-hours."]}}